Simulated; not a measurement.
{"formula": "CsBaSbF6", "space_group": "P3", "property": "Bader charges", "method": {"name": "r²SCAN, with Bader's analysis of the density", "program": "our DFT code", "known_error": "In our tests on over 100 crystals, our DFT code's and VASP's mean charges of an element differed by 0.01 e in the median, and by about 0.3 e at most, in perchlorates, where our DFT code's match a calculation with all the electrons."}, "notes": ["A Bader charge is not an oxidation state: in a salt it's usually smaller, and in an alloy it also counts how the atoms share the space.", "Our own script averages the atoms' charges, and gives any maximum of the density on a bond between two like atoms of a non-metal or metalloid to those atoms.", "The values leave out spin–orbit coupling.", "The remaining notes are on the crystal's structure and ground state.", "The gap of a halide in r²SCAN is typically 25 to 35% too narrow, by our tests."], "structure": {"cell": {"a": 6.72, "c": 4.163}, "sites": [["Cs", "1a", 0, 0, 0], ["Ba", "1b", "1/3", "2/3", 0.4099], ["Sb", "1c", "2/3", "1/3", 0.7842], ["F", "3d", 0.0575, 0.4483, 0.9058], ["F", "3d", 0.4041, 0.2678, 0.4763]], "relaxed_in": "r²SCAN", "starting_structure": "a calculated one from the Alexandria database"}, "values": {"mean_charges_e": {"Cs": 0.92, "Ba": 1.74, "Sb": 2.23, "F": -0.82}, "mean_basin_volumes_Å3": {"Cs": 33.0, "Ba": 24.5, "Sb": 16.2, "F": 14.9}}, "ground_state": {"method": "r²SCAN", "program": "our DFT code", "energy_above_hull_meV_per_atom": 46, "magnetic_order": "none"}, "run_times": {"this_property": ["Our DFT code, r²SCAN single point with Bader charges (9 atoms, 243 k-points): 24 s on 4 vCPUs (Intel Xeon)."]}}